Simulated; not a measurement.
{"material": "amorphous SiO₂/largely crystalline HfO₂ with an oxide layer of 50% Be and 50% Cs", "family": "dipole layers between amorphous silica and largely crystalline hafnia", "design": {"dopant": "Cs", "codopant": "Be", "share": 50}, "added_cations_1e14_per_cm2": {"Be": 3.63, "Cs": 3.63}, "method": "Learned potentials made this structure. NEP89 quenched the two films, and PET-MAD relaxed them, and then, with every mass set to 25 u, melted the middle of the stack at 5000 K, held it at 3200 K for 4.5 ps, cooled it to 1400 K in 9 ps and then to 100 K, and relaxed it. r²SCAN at 500 eV (PAW, Γ point, dipole correction) then relaxed it for up to 12 steps, towards 0.12 eV/Å. Atoms tagged 0 stayed where the potentials put them, and those tagged 2 moved as one body. The undoped stacks' and crystalline oxides' values were calculated beforehand in the DFT code, with the same PAW files. A threshold shift is the vacuum step of a blank, which is the same stack with a layer of HfO₂, less this stack's.", "check_against_measurements": "This method missed its check: for six elements, differences between mean shifts were 0.32 V off, where 0.25 was allowed and predicting no change gives 0.44. That supports a large change's direction, and not its size. The other quantities are unchecked. No measured shift was compared for Be. No measured shift was compared for Cs.", "limits": "There is no silicon channel, gate metal or fixed charge, and the layer was put at the interface by hand. The potentials have no explicit long-range electrostatics. PET-MAD's energies favour large dipoles more than r²SCAN's do, so it probably exaggerates differences between layers. The slab's free faces can set its gap. The melt's height is fixed by an assumed volume for each oxide, which the added thickness mostly repeats.", "note": "This is one small glass. Its step scatters from glass to glass by 0.6 to 1.2 V, depending on the layer, so only the mean of many is a prediction. A state's shares are as the DFT code divides it among the atoms, and another division would give other shares.", "zero_of_the_shifts": "The blank only adds HfO₂ to HfO₂, which should shift nothing, yet its vacuum step lies 0.26 ± 0.05 V from that of the stack with no layer, for an unknown cause. So the zero of these shifts is unsure by about that much, and those from the blank were mostly more negative than the measured ones.", "threshold_shift_of_all_cells_V": {"mean": -1.373, "standard_error": 0.101, "cells": 124, "mean_from_the_stack_with_no_layer": -1.105}, "r2SCAN": {"vacuum_step_hafnia_less_silica_eV": -0.201, "slab_gap_eV": 4.143, "highest_filled_state_shares": {"O": 0.94, "Si": 0.0, "Hf": 0.05, "Be": 0.01, "Cs": 0.0}, "lowest_empty_state_shares": {"O": 0.63, "Si": 0.17, "Hf": 0.06, "Be": 0.01, "Cs": 0.14}, "threshold_shift_V": -1.292, "largest_force_left_eV_per_angstrom": 0.428, "dopants": {"Be": {"effective_coordination_number": 3.38, "oxygen_bond_angstrom": 1.6, "share_of_its_oxygens_on_Si": 0.08, "share_of_its_oxygens_on_Hf": 0.92}, "Cs": {"effective_coordination_number": 7.51, "oxygen_bond_angstrom": 3.248, "share_of_its_oxygens_on_Si": 0.66, "share_of_its_oxygens_on_Hf": 0.41}}, "Si_O_Si_bridges": 47, "oxygens_on_one_Si": 3, "O_O_bonds": 0}, "HSE06_on_that_structure": {"vacuum_step_hafnia_less_silica_eV": -0.299, "slab_gap_eV": 5.069}, "structure_from_the_learned_potentials": {"cell_angstrom": [10.5, 10.5, 29.0], "elements": "O Si Si O O Si Si O O Si O O Si O O O O O Si O O O O O O O O O Si O O Si O O O Si Si O O O Si O O O Si O O Si O O Si Si Si O Si O O O O Si O O Si Si Si O Si Si O O O O Hf Hf O Hf Hf O O O Hf Hf O O O O O O O O O O Hf O O O Hf Hf Hf O O O O O O Hf O Hf O O O O O O O O O Hf Hf Hf O O O Hf O O O Hf O O Hf Hf Hf O O Hf O O Hf O O Hf O Hf Be Cs O O Be O O O O Cs Cs Be Cs Be", "tags": "10001011111010010011000010101010111011110000100001011100011010100010011012111211221212221212222112122111222112121122222121111112121121222211112211111111111111", "positions_angstrom": [[10.258, 9.925, 10.448], [2.773, 7.508, 6.088], [5.548, 6.995, 6.892], [3.584, 1.217, 7.833], [2.433, 1.745, 10.319], [3.217, 6.475, 8.598], [10.429, 5.287, 10.612], [3.373, 3.294, 12.184], [4.148, 10.311, 10.028], [4.41, 10.147, 11.629], [8.301, 2.538, 9.182], [2.497, 7.604, 7.687], [2.509, 1.905, 11.983], [8.548, 8.969, 5.93], [0.393, 4.509, 6.666], [9.955, 8.645, 12.649], [6.854, 7.806, 7.404], [10.115, 5.268, 9.029], [3.736, 1.277, 9.434], [4.309, 8.556, 12.018], [9.142, 8.653, 8.5], [6.147, 5.694, 6.13], [2.276, 0.732, 5.7], [8.913, 0.657, 7.467], [1.462, 4.801, 10.966], [10.33, 0.14, 5.323], [1.212, 2.062, 12.89], [8.212, 4.478, 7.374], [9.052, 9.572, 13.568], [4.796, 1.503, 5.55], [9.282, 4.2, 11.147], [2.027, 4.667, 6.62], [3.19, 7.085, 10.07], [8.348, 0.117, 12.561], [4.986, 2.266, 9.833], [0.05, 9.358, 8.92], [5.32, 3.831, 9.574], [3.382, 0.587, 12.449], [5.914, 0.097, 11.969], [1.755, 8.214, 11.996], [6.69, 4.342, 6.831], [7.545, 0.778, 5.206], [4.416, 7.71, 5.936], [2.776, 3.269, 6.21], [7.335, 0.678, 11.472], [5.593, 3.934, 7.973], [2.401, 5.958, 5.652], [9.656, 5.201, 7.482], [9.346, 6.672, 6.871], [7.507, 2.285, 11.647], [8.824, 0.057, 5.935], [3.02, 4.702, 11.484], [0.276, 8.324, 11.193], [0.842, 8.087, 9.603], [1.202, 10.078, 6.028], [2.55, 5.073, 8.108], [4.798, 6.534, 8.252], [10.084, 6.723, 11.239], [4.101, 4.694, 10.202], [6.364, 1.635, 5.964], [6.713, 4.326, 10.303], [6.475, 1.238, 7.546], [8.028, 3.368, 10.556], [3.366, 1.736, 6.317], [7.773, 1.135, 8.529], [0.888, 9.844, 7.618], [3.124, 7.496, 11.601], [8.456, 7.984, 7.196], [6.737, 3.186, 5.718], [3.412, 6.058, 12.341], [7.467, 0.249, 9.879], [1.851, 8.677, 5.434], [4.5, 3.82, 19.6], [4.52, 2.194, 23.368], [2.732, 9.908, 20.179], [7.948, 3.405, 19.469], [1.099, 8.472, 19.602], [2.769, 1.045, 23.792], [10.349, 5.908, 16.056], [6.125, 10.136, 20.216], [2.766, 10.111, 22.264], [6.272, 10.11, 22.263], [7.003, 0.525, 16.502], [4.519, 3.447, 21.786], [1.815, 4.515, 14.132], [6.272, 8.737, 23.733], [9.77, 8.736, 23.744], [8.03, 8.699, 21.781], [0.299, 2.933, 15.319], [2.767, 6.298, 23.793], [9.813, 9.735, 19.935], [4.52, 0.722, 21.977], [9.767, 4.856, 22.269], [8.019, 5.974, 21.973], [6.27, 1.045, 23.791], [1.386, 9.459, 17.959], [8.178, 8.078, 19.514], [4.519, 7.444, 23.365], [1.431, 4.824, 16.04], [1.011, 8.698, 21.781], [8.022, 3.449, 21.784], [9.663, 0.391, 17.313], [3.036, 7.489, 19.113], [6.066, 7.483, 19.846], [1.018, 0.725, 21.976], [2.766, 4.858, 22.271], [4.518, 5.972, 21.978], [1.146, 3.398, 19.633], [6.352, 4.673, 20.203], [6.271, 3.486, 23.739], [2.277, 0.973, 16.406], [8.021, 0.725, 21.972], [0.812, 4.4, 17.968], [9.761, 4.291, 20.074], [1.018, 3.447, 21.789], [2.765, 8.737, 23.732], [6.269, 6.296, 23.791], [8.021, 2.192, 23.366], [6.269, 4.858, 22.268], [8.418, 9.512, 16.49], [4.52, 8.697, 21.781], [5.948, 2.573, 18.816], [4.488, 10.251, 18.193], [6.456, 0.644, 18.417], [8.477, 4.046, 17.701], [3.082, 2.466, 18.982], [0.671, 1.515, 19.042], [8.021, 7.444, 23.364], [10.172, 7.053, 19.522], [9.765, 3.484, 23.742], [0.42, 1.111, 15.976], [2.573, 0.564, 18.359], [1.016, 7.445, 23.365], [2.704, 4.668, 20.189], [9.766, 6.293, 23.793], [9.769, 10.106, 22.266], [9.769, 1.041, 23.794], [1.017, 5.973, 21.977], [4.571, 8.794, 19.714], [2.846, 6.018, 16.751], [4.792, 5.5, 18.472], [9.578, 5.767, 17.929], [2.769, 3.487, 23.744], [1.018, 2.191, 23.371], [6.209, 6.028, 19.241], [1.561, 8.216, 15.084], [9.148, 7.869, 17.355], [9.954, 10.38, 14.708], [9.75, 0.643, 18.973], [7.276, 9.22, 18.163], [8.308, 1.451, 19.208], [8.012, 8.822, 14.562], [7.739, 6.242, 18.742], [7.054, 7.45, 10.687], [7.707, 2.938, 15.056], [3.428, 6.277, 18.162], [5.44, 7.186, 15.571], [1.101, 3.207, 13.93]]}, "structure_after_r2SCAN": {"cell_angstrom": [10.5, 10.5, 29.0], "elements": "O Si Si O O Si Si O O Si O O Si O O O O O Si O O O O O O O O O Si O O Si O O O Si Si O O O Si O O O Si O O Si O O Si Si Si O Si O O O O Si O O Si Si Si O Si Si O O O O Hf Hf O Hf Hf O O O Hf Hf O O O O O O O O O O Hf O O O Hf Hf Hf O O O O O O Hf O Hf O O O O O O O O O Hf Hf Hf O O O Hf O O O Hf O O Hf Hf Hf O O Hf O O Hf O O Hf O Hf Be Cs O O Be O O O O Cs Cs Be Cs Be", "tags": "10001011111010010011000010101010111011110000100001011100011010100010011012111211221212221212222112122111222112121122222121111112121121222211112211111111111111", "positions_angstrom": [[10.334, 9.945, 10.425], [2.773, 7.508, 6.088], [5.548, 6.995, 6.892], [3.584, 1.217, 7.833], [2.443, 1.713, 10.266], [3.217, 6.475, 8.598], [10.43, 5.238, 10.611], [3.264, 3.21, 12.228], [4.158, 10.271, 10.003], [4.387, 10.095, 11.612], [8.306, 2.531, 9.172], [2.497, 7.604, 7.687], [2.418, 1.814, 11.93], [8.548, 8.969, 5.93], [0.393, 4.509, 6.666], [9.938, 8.611, 12.572], [6.854, 7.806, 7.404], [10.115, 5.268, 9.029], [3.759, 1.247, 9.427], [4.305, 8.501, 12.001], [9.142, 8.653, 8.5], [6.147, 5.694, 6.13], [2.276, 0.732, 5.7], [8.913, 0.657, 7.467], [1.46, 4.732, 10.858], [10.33, 0.14, 5.323], [1.035, 1.863, 12.681], [8.212, 4.478, 7.374], [8.95, 9.5, 13.428], [4.796, 1.503, 5.55], [9.266, 4.168, 11.136], [2.027, 4.667, 6.62], [3.188, 7.037, 10.077], [8.38, 0.118, 12.416], [5.014, 2.231, 9.823], [0.05, 9.358, 8.92], [5.309, 3.809, 9.577], [3.334, 0.521, 12.412], [5.885, 0.076, 11.956], [1.763, 8.191, 11.959], [6.69, 4.342, 6.831], [7.545, 0.778, 5.206], [4.416, 7.71, 5.936], [2.776, 3.269, 6.21], [7.287, 0.664, 11.421], [5.593, 3.934, 7.973], [2.401, 5.958, 5.652], [9.656, 5.201, 7.482], [9.346, 6.672, 6.871], [7.431, 2.274, 11.601], [8.824, 0.057, 5.935], [2.953, 4.616, 11.498], [0.294, 8.284, 11.162], [0.815, 8.045, 9.565], [1.202, 10.078, 6.028], [2.55, 5.073, 8.108], [4.798, 6.534, 8.252], [10.124, 6.675, 11.234], [4.082, 4.618, 10.245], [6.364, 1.635, 5.964], [6.707, 4.326, 10.282], [6.475, 1.238, 7.546], [8.008, 3.357, 10.541], [3.366, 1.736, 6.317], [7.773, 1.135, 8.529], [0.888, 9.844, 7.618], [3.117, 7.433, 11.607], [8.456, 7.984, 7.196], [6.737, 3.186, 5.718], [3.345, 5.986, 12.355], [7.433, 0.228, 9.84], [1.851, 8.677, 5.434], [3.831, 3.698, 19.191], [3.85, 2.074, 22.929], [2.079, 9.766, 19.75], [7.258, 3.302, 19.048], [0.391, 8.431, 19.155], [2.099, 0.926, 23.353], [9.578, 5.796, 15.638], [5.478, 9.98, 19.772], [2.097, 9.992, 21.825], [5.602, 9.99, 21.824], [6.321, 0.355, 16.056], [3.85, 3.327, 21.347], [1.213, 4.373, 13.716], [5.602, 8.617, 23.294], [9.1, 8.616, 23.305], [7.361, 8.579, 21.342], [-0.183, 2.764, 15.055], [2.098, 6.178, 23.354], [9.166, 9.699, 19.544], [3.85, 0.603, 21.538], [9.097, 4.736, 21.83], [7.349, 5.855, 21.534], [5.601, 0.925, 23.352], [0.678, 9.532, 17.545], [7.464, 7.944, 19.092], [3.849, 7.325, 22.926], [0.72, 4.799, 15.571], [0.342, 8.579, 21.342], [7.352, 3.329, 21.345], [8.807, 0.233, 17.034], [2.346, 7.416, 18.612], [5.401, 7.315, 19.493], [0.349, 0.606, 21.536], [2.096, 4.738, 21.832], [3.848, 5.852, 21.539], [0.475, 3.341, 19.188], [5.67, 4.542, 19.766], [5.601, 3.367, 23.3], [1.81, 0.974, 16.12], [7.352, 0.606, 21.534], [0.202, 4.408, 17.564], [9.082, 4.188, 19.63], [0.348, 3.328, 21.35], [2.095, 8.618, 23.294], [5.6, 6.177, 23.352], [7.352, 2.073, 22.927], [5.6, 4.739, 21.829], [7.786, 9.368, 16.102], [3.851, 8.577, 21.342], [5.23, 2.44, 18.334], [3.867, 10.092, 17.768], [5.811, 0.505, 17.97], [7.82, 3.92, 17.277], [2.38, 2.31, 18.787], [-0.06, 1.547, 18.283], [7.351, 7.325, 22.925], [9.491, 6.967, 19.165], [9.095, 3.365, 23.303], [-0.124, 1.076, 16.078], [2.078, 0.477, 18.014], [0.346, 7.326, 22.926], [2.038, 4.596, 19.73], [9.096, 6.173, 23.354], [9.1, 9.987, 21.827], [9.099, 0.922, 23.355], [0.347, 5.853, 21.538], [3.929, 8.626, 19.29], [2.202, 5.91, 16.293], [4.114, 5.394, 18.053], [8.92, 5.666, 17.541], [2.099, 3.368, 23.305], [0.349, 2.072, 22.932], [5.523, 5.891, 18.839], [1.82, 8.55, 14.917], [8.493, 7.759, 17.058], [9.679, 10.219, 14.688], [8.986, 0.543, 18.577], [6.517, 9.016, 17.698], [7.589, 1.357, 18.866], [7.728, 8.704, 14.13], [7.025, 6.112, 18.287], [7.14, 7.438, 10.864], [7.144, 2.744, 14.712], [2.743, 6.171, 17.712], [5.389, 6.322, 15.494], [0.655, 2.968, 13.68]]}, "run_times": ["melt and quench of 2 cells with the learned potential PET-MAD, 64 runs (158 atoms): 2,095 to 4,221 s each on 4 vCPUs (AMD EPYC, Intel Xeon).", "r²SCAN relaxation, 125 runs (158 atoms): 93 to 1,151 s each on 16 vCPUs (AMD EPYC, Intel Xeon).", "HSE06 single point, 4 runs (158 atoms): 336 to 896 s each on 16 vCPUs (AMD EPYC, Intel Xeon)."]}